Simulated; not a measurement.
{"formula": "NbO2", "space_group": "I4_1/a", "property": "surface energy and band edges", "of": {"face": "(1 1 0)", "terminations": ["O, with O at 0.11 Å and Nb at 0.98 Å beneath it as cut", "O, with O at 0.12 Å and Nb at 1.00 Å beneath it as cut"]}, "method": {"name": "r²SCAN on a slab, with HSE06 for the band edges that are marked so", "program": "dft", "known_error": "In our tests on ten faces, ionisation energies were on average 0.4 eV off in HSE06 and 0.8 in r²SCAN, and up to 1.1 and 1.7 too low (MgO), and seven faces' affinities 0.3 and 0.4 eV off on average, and up to 0.9 and 1.2; the surface energy is untested."}, "notes": ["The cut breaks 13.8 Nb–O (1.92 to 2.05 Å) bonds per nm², for the two new faces together.", "The slab's two sides differ, so its energy and stress are their means, and any pair of numbers is in the order of the terminations.", "The slab is bare and stoichiometric. A learned potential (PET-OMat) chose its cut and starting positions, from which r²SCAN relaxed it, with its middle held. A reconstruction may have been missed."], "structure": {"origin_choice": 2, "cell": {"a": 13.728, "c": 5.99}, "sites": [["Nb", "16f", 0.1139, 0.1244, 0.4736], ["Nb", "16f", 0.1251, 0.3845, 0.2206], ["O", "16f", 0.0127, 0.3742, 0.9897], ["O", "16f", 0.0259, 0.3757, 0.5032], ["O", "16f", 0.1251, 0.0129, 0.2572], ["O", "16f", 0.125, 0.0238, 0.7486]], "relaxed_in": "r²SCAN", "starting_structure": "a measured one from the Crystallography Open Database", "slab": {"atoms": 144, "thickness_A": 29.1, "surface_cell": {"a": 5.99, "b": 10.16, "gamma": 72.9}}}, "values": {"mean_surface_energy_J_per_m2": 1.18, "ionisation_energy_eV": [5.17, 5.17], "electron_affinity_eV": [4.46, 4.46], "ionisation_energy_hse06_eV": [5.67, 5.67], "electron_affinity_hse06_eV": [4.17, 4.17], "mean_tensile_surface_stress_averaged_over_directions_N_per_m": -0.1, "outer_atoms_move_out_from_slab_middle_A": [{"O": -0.03}, {"O": -0.04}]}, "ground_state": {"method": "r²SCAN", "program": "dft", "energy_above_hull_meV_per_atom": 0, "magnetic_order": "none"}, "notes_on_the_results": {"notes": ["The remaining notes are on the crystal's structure and ground state.", "At its size, the gap in r²SCAN is typically 20 to 40% too narrow, by our tests, and can be under half the real one."]}, "run_times": {"this_property": ["The learned potential PET-OMat, first guess at the structure, which DFT may not use (48 atoms): 9 s on 4 vCPUs (AMD EPYC).", "The learned potential PET-OMat, screening and relaxations of candidate slabs, 4 runs: from 1.7 min (at most 128 atoms, 1 face) to 11 min (at most 200 atoms, 10 faces) on 16 vCPUs, summing to 18 min.", "r²SCAN relaxation in a fixed cell, 10 runs (cell with vacuum): from 6.8 min (96 atoms, 21 k-points, 4 steps) to 51 min (144 atoms, 21 k-points, 11 steps) on 16 vCPUs, summing to 3.7 h.", "r²SCAN single point, 10 runs: from 71 s (96 atoms, 8 k-points, cell with vacuum) to 13 min (144 atoms, 15 k-points, cell with vacuum) on 16 vCPUs, summing to 48 min.", "r²SCAN single point (48 atoms, 400 k-points): 12 s on one H100 GPU.", "r²SCAN single point, 2 runs (144 atoms, 40 k-points, cell with vacuum): 4.9 to 5.1 min each on 32 vCPUs (AMD EPYC).", "r²SCAN single point (48 atoms, 60 k-points): 76 s on 4 vCPUs (Intel Xeon 6975P-C).", "HSE06 single point with band energies, 2 runs (48 atoms, 24 k-points, bands at 1 k-point): 3.4 to 3.8 min each on 32 vCPUs (AMD EPYC).", "r²SCAN single point with band energies (48 atoms, 24 k-points, bands at 1 k-point): 34 s on 4 vCPUs (AMD EPYC).", "r²SCAN single point with band energies, 2 runs: 11 s (48 atoms, 45 k-points, bands at 1 k-point) and 51 min (144 atoms, 15 k-points, bands at 22 k-points, cell with vacuum) on 16 vCPUs (AMD EPYC).", "HSE06 single point, 3 runs (96 atoms, cell with vacuum): from 34 min (6 k-points) to 67 min (8 k-points) on 32 vCPUs, summing to 2.7 h.", "Together these used 188 vCPU-hours and 12 s of an H100.", "These runs were for 4 cuts of its faces together."]}}